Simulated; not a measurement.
{"formula": "Ba2AlO3F", "space_group": "P4/nmm", "property": "refractive index and optical absorption", "method": {"name": "r²SCAN by independent particles, moved to HSE06's gap, without excitons, local fields, phonons or spin–orbit coupling", "program": "dft", "known_error": "In our tests on 54 crystals with direct gaps over 1.2 eV, it missed the refractive index measured below the gap by 3% on average, while Abbe numbers were about a quarter too high, and absorption near the edge was often only half the measured."}, "notes": ["The remaining notes are on the crystal's structure and ground state.", "The gap in r²SCAN is typically 20 to 30% too narrow, by our tests."], "values": {"refractive_index_at_long_wavelengths": 1.82, "electronic_permittivity": 3.31, "refractive_index_at_589_nm": 1.84, "refractive_index_at_589_nm_by_polarisation": {"across c": 1.84, "along c": 1.85}, "birefringence_at_long_wavelengths": 0.013, "birefringence_at_589_nm": 0.015, "abbe_number": 51, "onset_of_direct_absorption_at_1_per_μm_eV": 5.41, "onset_above_band_gap_eV": 0.95, "onset_of_direct_absorption_at_10_per_μm_eV": 6.13, "direct_absorption_at_589_nm_per_μm": 0, "efficiency_of_an_ideal_solar_cell_0.5_μm_thick_by_direct_absorption_percent": 0.0}, "structure": {"origin_choice": 2, "cell": {"a": 3.856, "c": 14.213}, "sites": [["Ba", "2c", 0.25, 0.25, 0.102], ["Ba", "2c", 0.25, 0.25, 0.3767], ["Al", "2c", 0.25, 0.25, 0.776], ["O", "2c", 0.25, 0.25, 0.9032], ["O", "4f", 0.75, 0.25, 0.248], ["F", "2c", 0.25, 0.25, 0.5742]], "relaxed_in": "r²SCAN", "starting_structure": "a calculated one from the Open Quantum Materials Database"}, "ground_state": {"method": "r²SCAN", "program": "dft", "energy_above_hull_meV_per_atom": 88, "magnetic_order": "none"}, "notes_on_the_results": {"notes": ["Every transition is moved up by 1.03 eV, which makes the least direct gap 5.04 eV, as in HSE06. The band gap in HSE06 is 4.45 eV, and without phonons nothing is absorbed between the two.", "The transition across r²SCAN's least direct gap, at Γ, is weak: its Kane energy 2|p|²/m is 0.01 eV, as a mean over polarisations (0.02 across c and 0.00 along c). That is summed over the 2 transitions within about 0.03 eV of the lowest. The first transition at that point whose mean Kane energy is 1 eV or more lies 0.90 eV higher.", "Direct absorption that is under 1 per μm, but can still matter in a thick piece, begins at the least direct gap of 5.04 eV.", "Some polarisation reaches 1 per μm at 5.38 eV, and at 6.03 eV all of them do, a spread of 0.65 eV. By axis, it is first reached at 5.38 eV across c and 6.03 eV along c. In between, the strongest absorption falls back to 1.9 per μm, at 5.65 eV.", "Up to 12 eV, the mean ε₂, smoothed by 0.1 eV, has peaks of 4.3 at 9.0 eV and 4.8 at 10.9 eV.", "The onsets share the error of HSE06's gap. In our tests on crystals other than halides to which it gave 4 to 6 eV, HSE06 missed 14 measured band gaps by 0.4 eV on average, nearly always too narrow, and 28 edges of absorption by as much, either way."]}, "run_times": {"this_property": ["HSE06 single point with band energies (14 atoms, 36 k-points, bands at 2 k-points): 12 s on 16 vCPUs (AMD EPYC).", "r²SCAN single point with independent-particle optics (14 atoms, 72 k-points, 36-point k-mesh for the optics, 113 bands, k·p interpolation between the k-points): 45 s on 4 vCPUs (AMD EPYC).", "r²SCAN single point with independent-particle optics (14 atoms, 72 k-points, 1 k-point for the optics, 46 empty bands): 12 s on 4 vCPUs (AMD EPYC).", "Together these used 7.0 vCPU-minutes."]}}